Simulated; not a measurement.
{"formula": "Mg2SeS", "space_group": "R-3m", "property": "point defect", "of": {"defect": "Co on Mg's site"}, "method": {"name": "HSE06 supercell at one k-point, with the atoms held where r²SCAN left them after a search in PBEsol, and corrected for its size", "program": "VASP 6.6.1, with our DFT code for the band gap and the permittivities, and pydefect 0.10.1 for the correction", "known_error": "Twelve levels of V to Ni in five semiconductors, none an oxide or halide, lay 0.2 eV too near the valence band on average and up to 0.75."}, "notes": ["Charges from +3 to −1 were calculated, in a supercell of 48 atoms whose images lie 10.0 Å apart. There, at one mean-value k-point, away from Γ, VASP relaxed 24 defect structures with PBEsol, and then, with r²SCAN, the best at each charge that the defect held. A relaxation stops, often at its first step in the second functional, once it is predicted to gain under 4 meV more in the first or 8 meV in the second, and that gain is counted. One that runs out of steps may have up to 50 meV left. The size correction (after Kumagai and Oba) uses a static permittivity of 15.9 to 16.1 by axis.", "VASP then ran HSE06 on four of the defect's structures and on the perfect cell, with the atoms held. Those are the states that were stable in r²SCAN or might become so, with any other spin that lay lowest in PBEsol but that neither of the two could hold, and the hybrid hasn't tested any other charge. The valence-band top is the perfect cell's highest level, moved by r²SCAN's step from its k-point to the true top, and the gap of 2.9 eV is HSE06's by our DFT code.", "Where Co has a partly filled d or f shell, its levels are less sure, since its structures and spins come from semilocal functionals, and a hybrid too can misplace such a shell.", "Only the nearest neighbours are listed, so longer bonds may be left out.", "The remaining notes are on the crystal's structure and ground state.", "The gap in r²SCAN is typically 20 to 30% too narrow, by our tests."], "caution": "Some of these results are doubtful; see the notes after them.", "structure": {"cell": {"a": 3.775, "c": 18.497}, "sites": [["Mg", "6c", 0, 0, 0.2469], ["Se", "3a", 0, 0, 0], ["S", "3b", 0, 0, 0.5]], "relaxed_in": "r²SCAN", "starting_structure": "a calculated one from the Alexandria database"}, "values": {"host_band_gap_eV": 2.89, "stable_charges": [0, -1], "transition_levels": [{"charges": "0/-1", "above_valence_band_eV": 2.03, "below_conduction_band_eV": 0.87}]}, "ground_state": {"method": "r²SCAN", "program": "our DFT code", "energy_above_hull_meV_per_atom": 19, "magnetic_order": "none"}, "notes_on_the_results": {"notes": ["As the Fermi level rises through the gap, the defect's charge goes from 0 to −1. (0/−1) lies 2.03 eV above the valence-band top and 0.87 eV below the conduction-band bottom. No positive state was found to be stable in the gap (though the crossing (+1/0) lies only 0.44 eV inside the valence band).", "Counting from the valence-band top, the study from r²SCAN's energies, in the same gap, has (+1/0) at 0.38 eV; (0/−1) at 1.89 eV.", "At a charge of 0, with three unpaired electrons and 93% of the atoms' spin on one Co, it has 3 S at 2.60 Å and 3 Se at 2.64 Å, where Mg had 3 S at 2.64 Å and 3 Se at 2.70 Å. At a charge of −1, with two unpaired electrons and 97% of the atoms' spin on one Co, it has 3 S at 2.60 Å and 3 Se at 2.73 Å, where Mg had 3 S at 2.64 Å and 3 Se at 2.70 Å.", "HSE06 often makes so wide a gap too narrow, by a few tenths of an eV or, in the widest, by over 2 eV, so levels may lie further from one edge or both than is given, and one just inside the true gap may be missed."]}, "run_times": {"this_property": ["Our DFT code, r²SCAN single point (4 atoms, 108 k-points): 4 s on 4 vCPUs (Intel Xeon).", "Our DFT code, HSE06 single point (4 atoms, 108 k-points): 10 s on 16 vCPUs (Intel Xeon).", "Our DFT code, r²SCAN single point with band energies (4 atoms, 256 k-points, bands at 4 k-points): 6 s on 4 vCPUs (Intel Xeon).", "Our DFT code, r²SCAN DFPT Γ-point phonons, permittivity and Born charges with their ground state (4 atoms, 108 k-points, further k-points of its own for the field's response): 18 s on 4 vCPUs (AMD EPYC).", "pydefect, finite-size charge corrections, 32 runs: 2 to 3 s each on 4 vCPUs (AMD EPYC), summing to 71 s.", "Its runs, timed or not, include those on the perfect crystal, and the semilocal search for the defect's structures."]}}